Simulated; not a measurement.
{"formula": "V5CoIr4", "space_group": "P4/mmm", "property": "a calculation that gave no result", "of": {"calculation": "the spins' linear response", "settings": {"transition": "Curie", "functional": "r2SCAN"}}, "method": {"name": "the spins' linear response, for the crystal as relaxed in r²SCAN", "program": "dft"}, "notes": ["The remaining notes are on the crystal's structure and ground state.", "r²SCAN puts the magnetic metals Cr, Fe and Co too low in energy beside many of their compounds, so one that has been made can seem unstable, most of all where that element is among its competing phases.", "r²SCAN can give a metal moments that are too large, or that the real one lacks, and can choose the wrong order."], "caution": "The crystal's structure or ground state is in some doubt; see the notes after the results.", "structure": {"cell": {"a": 2.768, "c": 17.467}, "sites": [["V", "1a", 0, 0, 0], ["V", "2g", 0, 0, 0.2066], ["V", "2g", 0, 0, 0.4107], ["Co", "1d", 0.5, 0.5, 0.5], ["Ir", "2h", 0.5, 0.5, 0.1017], ["Ir", "2h", 0.5, 0.5, 0.3123]], "relaxed_in": "r²SCAN", "starting_structure": "a calculated one from the Alexandria database"}, "ground_state": {"method": "r²SCAN", "program": "dft", "energy_above_hull_meV_per_atom": 79, "magnetic_order": "ferrimagnetic", "kind_of_order_is_decided_in_this_method": false}, "notes_on_the_results": {"notes": ["The calculation in r²SCAN gave no ordering temperature. The response couldn't be completed, as happens where a moment dies on the finer mesh or the state is unstable, so there are no values.", "The remaining notes are on the crystal's structure and ground state.", "The magnetic order is undecided, since the lowest states are too close to rank with confidence."]}, "run_times": {"this_calculation": ["r²SCAN single point (10 atoms, 98 k-points, spin-polarised, light settings): 10 s on 4 vCPUs (AMD EPYC).", "r²SCAN single point with exchange couplings, stopped by an error (10 atoms, 648 k-points, spin-polarised): 2.2 min on 16 vCPUs (AMD EPYC).", "Together these used 37 vCPU-minutes."]}}